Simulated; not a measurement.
{"material": "amorphous Si₅₅H₃₇N₈ at 2.264 g/cm³", "nominal_atomic_percent": {"H": 37.0, "N": 8.0, "Si": 55.0}, "how_its_cells_were_made": "Learned potentials (NEPs) cooled 6 melts of about 137 atoms (starting temperature 2000 to 3000 K) at 4.7 to 25 K/ps, at the stated density. Of several coolings of each, the amorphous one of lowest energy was annealed by the learned potential PET-MAD. The amorphous ones were 6 from NEP89. VASP, in r²SCAN+rVV10 without spin, then relaxed each glass's atoms at 0 K. Springs hindered gas molecules from forming while it was hot. The density is an input. So fast a quench leaves far more dangling bonds than a real film has, and the composition may really crystallise or unmix.", "cell": "Number 4 of 6. One cell's values scatter about the glass's.", "atoms_in_the_cell": {"H": 51, "N": 11, "Si": 75}, "structure": {"method": "A learned potential's quench, last relaxed in r²SCAN+rVV10 by our DFT code.", "cubic_cell_side_angstrom": 11.925, "positions_angstrom": {"H": [[5.24, 5.71, 3.34], [7.39, 8.72, 10.7], [1.64, 9.98, 8.07], [5.38, 0.34, 3.12], [0.99, 2.43, 5.05], [4.89, 11.15, 5.94], [6.26, 5.31, 7.65], [11.1, 7.92, 8.5], [9.3, 11.87, 9.92], [7.82, 5.02, 0.37], [7.76, 0.23, 2.5], [7.33, 4.81, 10.03], [8.46, 6.14, 7.82], [4.08, 3.71, 2.46], [6.65, 7.75, 6.66], [1.27, 4.2, 9.45], [1.98, 11.67, 11.46], [11.49, 10.9, 7.46], [10.29, 11.42, 4.02], [3.92, 5.52, 5.7], [6.49, 9.79, 11.81], [11.41, 1.01, 6.43], [5.38, 11.3, 1.32], [7.2, 11.08, 10.0], [6.66, 6.59, 4.99], [9.26, 10.03, 11.07], [11.08, 9.74, 9.6], [9.23, 1.76, 6.6], [0.49, 11.73, 9.6], [3.69, 3.68, 6.93], [8.71, 1.1, 11.3], [9.32, 0.22, 8.3], [0.08, 9.92, 11.44], [7.04, 9.97, 6.16], [9.99, 5.09, 4.57], [8.18, 11.31, 0.8], [10.94, 8.83, 5.67], [3.56, 9.16, 8.97], [9.22, 11.02, 6.22], [1.6, 11.71, 6.54], [9.4, 2.73, 9.05], [10.6, 7.15, 3.79], [7.23, 6.7, 9.49], [9.75, 9.86, 8.13], [8.14, 3.89, 8.38], [7.48, 1.53, 9.67], [7.41, 7.46, 0.55], [8.6, 8.5, 6.7], [3.81, 10.86, 7.63], [10.48, 6.79, 6.77], [5.11, 4.18, 4.81]], "N": [[9.84, 4.28, 6.64], [5.15, 1.79, 5.78], [1.24, 7.96, 10.11], [5.72, 2.94, 8.45], [8.69, 2.42, 1.53], [7.16, 0.16, 4.98], [6.75, 2.53, 3.51], [9.91, 0.21, 9.14], [9.39, 2.81, 4.21], [6.46, 0.17, 7.76], [7.32, 3.5, 6.05]], "Si": [[2.21, 1.32, 8.04], [11.63, 5.45, 0.89], [5.31, 6.06, 0.31], [6.75, 0.78, 3.41], [4.92, 7.25, 10.26], [5.68, 1.7, 0.46], [3.15, 6.98, 3.51], [10.62, 1.94, 9.32], [11.61, 0.2, 3.97], [6.04, 3.05, 4.99], [2.12, 9.88, 2.18], [1.31, 11.06, 5.24], [4.49, 3.71, 9.45], [8.38, 8.93, 3.86], [3.59, 2.3, 6.4], [0.1, 8.43, 11.35], [0.85, 11.77, 2.03], [9.28, 5.94, 6.59], [8.21, 4.26, 11.07], [9.46, 10.64, 0.5], [5.26, 8.26, 6.57], [0.48, 8.93, 5.37], [2.26, 4.8, 3.97], [2.58, 6.89, 10.46], [11.17, 5.82, 4.12], [0.88, 5.51, 5.7], [8.81, 7.16, 1.02], [8.23, 3.23, 2.97], [11.28, 0.14, 0.33], [10.99, 2.42, 3.58], [10.44, 4.91, 10.9], [9.82, 8.95, 2.06], [5.54, 9.85, 1.02], [6.74, 10.61, 8.66], [11.57, 2.33, 11.42], [3.07, 10.88, 10.8], [10.02, 7.2, 10.96], [3.76, 5.76, 8.84], [11.32, 11.0, 8.91], [2.9, 2.21, 10.02], [8.97, 3.02, 5.87], [3.79, 2.61, 1.49], [7.88, 2.16, 0.02], [3.77, 6.57, 6.73], [4.59, 0.72, 10.6], [5.03, 9.01, 8.75], [10.35, 1.95, 1.42], [1.9, 5.37, 0.14], [2.81, 0.96, 2.85], [4.96, 3.88, 11.67], [8.07, 10.67, 5.34], [1.61, 7.43, 6.73], [8.46, 9.18, 8.01], [1.18, 8.13, 3.32], [2.38, 2.55, 4.51], [0.3, 4.27, 2.77], [5.89, 0.29, 6.14], [4.52, 8.85, 4.42], [3.43, 9.09, 0.41], [6.16, 1.35, 9.0], [8.16, 7.82, 9.8], [6.18, 6.4, 2.39], [11.52, 4.14, 7.04], [0.48, 7.22, 8.72], [0.08, 1.95, 7.44], [11.74, 7.66, 1.59], [8.12, 6.72, 4.71], [8.3, 5.57, 2.7], [6.27, 8.69, 2.89], [3.31, 6.85, 1.21], [0.03, 4.97, 9.14], [2.62, 11.01, 8.51], [6.87, 3.96, 7.67], [3.24, 10.81, 3.96], [1.94, 3.03, 0.01]]}}, "density": {"method": "It's an input.", "g_per_cm3": 2.26}, "pressure": {"method": "The static pressure at that density, in r²SCAN+rVV10 by our DFT code.", "known_error": "It was within 1.5 GPa of VASP's in 19 films. It depends on the quench, and isn't a prediction of a deposited film's stress.", "gpa": 6.8}, "thermal_conductivity": {"method": "Calculated by the harmonic theory of Allen and Feldman, in r²SCAN+rVV10 without spin, by our plane-wave PAW DFT code. That relaxed the cell's atoms again at its volume, to 0.003 eV/Å, and found its force constants by perturbation theory, at 500 eV and the k-point (¼, ¼, ¼). They were interpolated to 4×4×4 wavevectors, with the long-ranged forces of the Born charges. A mode's diffusivity sums its couplings to the others by the heat flux, and we gave that sum's delta function a Gaussian's standard deviation of 1.2 meV, which is four spacings of the lower half of the modes. The modes have Bose–Einstein statistics, and the structure is frozen at every temperature. Anharmonicity, the long free paths of sound waves, any electrons' heat and a film's interfaces are left out.", "known_error": "It failed its check, and can read far too low. For 17 films of silicon nitride, silicon and carbon at room temperature, it gave a median 0.7 of the measured value, and 0.4 to 1.0 for eight in ten. It told them apart no better than one constant does. Hydrogenated silicon came out at a third of the measured value, and a bulk diamond-like carbon at under a tenth. Three carbon films read 0.8 to 1.5 at room temperature, and 0.4 to 0.9 at 100 K.", "at_300_k_w_per_m_k": 0.565, "along_x_y_and_z_at_300_k_w_per_m_k": [0.505, 0.589, 0.602], "by_temperature_w_per_m_k": {"100 K": 0.333, "150 K": 0.43, "200 K": 0.493, "250 K": 0.536, "300 K": 0.565, "400 K": 0.602, "500 K": 0.622, "600 K": 0.635}}, "dielectric_response": {"method": "Perturbation theory in r²SCAN+rVV10 by our DFT code, on a shifted 2×2×2 mesh, with the ions' part from the harmonic modes at Γ. One soft mode can dominate that part in a cell.", "known_error": "These weren't checked against measurements, and defect levels in a quenched cell's gap can inflate them. In 16 cells the electronic constant was a median 7% above that of a method in VASP, and the static one 11%.", "electronic_dielectric_constant": 11.2, "static_dielectric_constant": 14.4, "mean_born_charges_e": {"H": -0.59, "N": -3.07, "Si": 0.85}}, "run_times": ["r²SCAN+rVV10 relaxation, perturbation theory with a field and Allen–Feldman sums in our DFT code (137 atoms): 1,790 s on 16 vCPUs (AMD EPYC)."]}